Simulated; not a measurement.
{"property": "XPS core-level shifts at a defect", "host": "4H-SiC", "formula": "SiC", "space_group": "P6_3mc", "defect": "an interstitial Pt", "symbol": "Pt_i(-2)", "charge": -2, "series": ["Core-level shifts of Pt in 4H-SiC", "Core-level shifts of the host's atoms around an interstitial guest in 4H-SiC"], "method": "Every value is calculated by DFT, and not measured, in the plane-wave PAW program VASP 6.6.1. The cell has 160 sites, on a lattice from r²SCAN in our DFT code, with one mean-value k-point, a cutoff of 410 eV and the PAW files C, Pt and Si_GW. The start is the lowest state of this charge in an earlier search of many sites, shapes and spins, in r²SCAN and HSE06. Its relaxation is in the meta-GGA r²SCAN, as a closed shell. That state's bonds, charges and core levels are used to choose at most three atoms, within 5.5 Å of the defect. On that structure, r²SCAN, the screened hybrid HSE06 and the GGA PBEsol give each one's binding energy as the difference of two total energies (ΔSCF), without and with a whole core hole. Its electron leaves the cell, the valence electrons relax, and the atoms and the other core electrons are held. The hole has no spin, and there is no spin–orbit coupling. Such an energy holds a constant of the PAW file, so only its shift is given, from a reference in the same supercell. Our own code aligns each cell with the perfect one by its far atoms' core levels, and takes out the potential of a charged defect's images, as Kumagai and Oba's point charges (Phys. Rev. B 89, 195205) in the crystal's calculated static permittivity. Bader charges are from critic2, with the smooth valence density summed in the whole density's basins, so they can differ from all-electron ones. The warm-ups start from neutral atoms' density, which in a charged cell draws a harmless warning from VASP's mixer (BRMIX).", "definitions": "A positive shift is to a higher binding energy. It's that between two peaks of one sample, with one Fermi level, in the limit of few defects. A defect that moves the Fermi level also moves all the peaks together, which isn't counted. A charged defect's own potential is counted, with no screening by free carriers or by a nearby defect of the other sign. The initial-state part is from the Kohn–Sham core level in the ground state, and the screening part is the rest, which is negative where the electrons screen the hole better than at the reference. The final state is the one that an SCF with a closed shell reached, and there are no satellites, widths or intensities. Few atoms lie beside a dilute defect, so a shift doesn't show that its peak could be seen. A small v is a vacancy.", "lab_check": "This method missed its lab check, whose mark was a mean miss of 25%. On 36 shifts of a host's atom with one or two known bonds changed, r²SCAN's mean miss was 0.63 eV, or 56% of the measured shifts' mean size (59% in HSE06 and 52% in PBEsol). Of the 34 that were measured at 0.3 eV or more, it gave 33 the right sign and 1 almost no shift, but it gave the smaller shift of Si–H in silicon the wrong sign. All are lines of O, C, Si, Ge or As, so no metal's line was checked, and none was measured at a lone defect in a bulk crystal. They are of the same bond at a surface, at an interface or in a film, where its strain, screening and charge differ. Our shift was too large in 13 of the 14 where our defect was charged (mostly O–H), and too small in 15 of the 22 where it was neutral. On 6 shifts between two forms of a guest, mostly in heavily doped or implanted samples, r²SCAN's mean miss was 2.55 eV (89%), with every sign right. Most of that miss is from two shifts in SiO₂ between forms of opposite charge, which it made about 2.5 times too large.", "known_error": "In our tests in r²SCAN, a cell about twice as large moved 35 shifts at 16 charged defects by a mean 0.02 eV (1.5% of their mean size) and at most 0.08, and 12 shifts at 6 neutral ones by a mean 0.04 eV (6%) and at most 0.15, at a deep defect in silicon. A cutoff of 600 eV with harder PAW files for the light elements moved 20 shifts by a mean 0.01 eV (0.7%). Like atoms' core levels in the perfect cells differ by up to 0.04 eV, and mostly by under 0.01, so a shift of under 0.1 eV means little. Searching 47 defects again, with three times the random moves, found a state that was over 0.1 eV lower at 5 of their 154 stable charges (3%), all in oxides.", "notes": ["In our tests on a few gas molecules, the frozen core of this PAW file for Si made Si 2p shifts about 10% larger than all-electron ΔSCF's in PySCF with bonds to F or Cl, and about 20% with bonds to O."], "lines": [{"line": "Pt 4f", "atom": "Pt1", "which": "the defect's own Pt", "neighbours_in_r²SCAN": "3 C at 2.03 to 2.38 Å and 5 Si at 2.15 to 2.57 Å", "Bader_charge_in_r²SCAN_e": -0.95, "against": "the line of Pt_i(0) in the same crystal", "shift_eV": {"r²SCAN": -1.3, "HSE06": -1.31, "PBEsol": -1.26}, "agreement_between_methods": "The three methods agree on the sign. They span 0.05 eV, or 4% of their mean size.", "parts_in_r²SCAN_eV": {"initial_state": -1.31, "screening": 0.01}, "alignment_and_images_included_in_r²SCAN_eV": -0.64, "reference_sites_in_r²SCAN": [{"neighbours": "3 C at 2.00 to 2.22 Å and 5 Si at 2.13 to 2.59 Å", "Bader_charge_e": -0.99}]}, {"line": "Si 2p", "atom": "Si4", "which": "the Si whose bonds the defect changes most, or one of several such, which is on or near a site of its own, 2.1 Å from the nearest part of the defect", "neighbours_in_r²SCAN": "2 C at 1.83 to 1.87 Å, 1 Pt at 2.15 Å and 3 Si at 2.42 to 2.59 Å", "Bader_charge_in_r²SCAN_e": 1.68, "against": "the line of Si on the same kind of site in the perfect crystal", "shift_eV": {"r²SCAN": -2.34, "HSE06": -2.38, "PBEsol": -2.14}, "shift_from_the_mean_line_of_all_its_sites_eV": {"r²SCAN": -2.36, "HSE06": -2.4, "PBEsol": -2.16}, "agreement_between_methods": "The three methods agree on the sign. They span 0.24 eV, or 10% of their mean size.", "parts_in_r²SCAN_eV": {"initial_state": -1.84, "screening": -0.5}, "alignment_and_images_included_in_r²SCAN_eV": -0.47, "reference_sites_in_r²SCAN": [{"is_this_atom's": true, "share": 0.5, "neighbours": "4 C at 1.88 to 1.89 Å", "Bader_charge_e": 2.74, "shift_from_the_mean_eV": -0.02}, {"share": 0.5, "neighbours": "4 C at 1.89 to 1.90 Å", "Bader_charge_e": 2.73, "shift_from_the_mean_eV": 0.02}]}, {"line": "C 1s", "atom": "C3", "which": "the C whose bonds the defect changes most, or one of several such, which is on or near a site of its own, 2.0 Å from the nearest part of the defect", "neighbours_in_r²SCAN": "3 Si at 1.80 to 1.86 Å and 1 Pt at 2.04 Å", "Bader_charge_in_r²SCAN_e": -2.29, "against": "the line of C on the same kind of site in the perfect crystal", "note": "With the hole the far atoms feel only part of the charge that they do of a hole in the perfect crystal (64% in PBEsol). So some charge may have fallen towards that hole, or another final state may lie close by, and this shift is less sure.", "shift_eV": {"r²SCAN": -1.54, "HSE06": -1.57, "PBEsol": -1.41}, "shift_from_the_mean_line_of_all_its_sites_eV": {"r²SCAN": -1.57, "HSE06": -1.59, "PBEsol": -1.44}, "agreement_between_methods": "The three methods agree on the sign. They span 0.16 eV, or 11% of their mean size.", "parts_in_r²SCAN_eV": {"initial_state": -1.16, "screening": -0.38}, "alignment_and_images_included_in_r²SCAN_eV": -0.47, "reference_sites_in_r²SCAN": [{"is_this_atom's": true, "share": 0.5, "neighbours": "4 Si at 1.88 to 1.90 Å", "Bader_charge_e": -2.73, "shift_from_the_mean_eV": -0.03}, {"share": 0.5, "neighbours": "4 Si at 1.89 Å", "Bader_charge_e": -2.73, "shift_from_the_mean_eV": 0.03}]}], "structure_in_r²SCAN": {"shape": "One Pt lies between the sites, with 3 C at 2.03 to 2.38 Å and 5 Si at 2.15 to 2.57 Å. Of the host's other atoms, these have drawn together: Si–Si from 3.08 to 2.44 Å and Si–Si from 3.08 to 2.42 Å. Of the host's other atoms, these have drawn apart: Si–C from 1.88 to 3.26 Å and Si–C from 1.88 to 2.52 Å.", "largest_force_eV_per_Å": 0.03, "triplet_above_the_closed_shell_at_this_structure_and_k_point_eV": 1.12, "nearest_and_most_shifted_atoms": {"columns": "atom, x, y and z (Å from the defect's middle), Bader charge (e), and initial-state shift (eV; C 1s, Pt 4f and Si 2p) from its own site in the perfect crystal, or for one of the defect's own atoms from its reference", "rows": ["Pt1 0.000 0.000 0.000 -0.95 -1.31", "C2 -2.015 0.163 -0.163 -2.37 -1.52", "C3 2.028 0.155 -0.183 -2.29 -1.16", "Si4 0.542 1.839 0.970 +1.68 -1.84", "Si5 1.677 -1.489 0.624 +2.73 -0.68", "Si6 -1.681 -1.487 0.629 +2.73 -0.71", "C7 -0.004 -2.375 -0.054 -2.58 -0.39", "Si8 -1.614 0.352 -1.940 +2.72 -0.83", "Si9 1.633 0.348 -1.958 +2.72 -0.81", "C10 0.012 1.280 -2.540 -2.66 -0.53", "C11 -0.010 1.341 2.685 -2.79 -0.86", "Si12 0.010 -2.302 -1.935 +2.73 -0.64", "Si13 0.008 -0.483 3.094 +2.71 -0.44", "C14 0.009 3.264 -0.041 -2.82 -0.98", "C15 -1.552 -1.408 2.513 -2.73 -0.52", "C16 1.577 -1.396 2.510 -2.73 -0.53", "Si17 3.065 1.359 0.665 +2.68 -1.09", "Si18 -3.148 1.278 0.616 +2.76 -1.06", "C19 4.674 0.419 0.008 -2.71 -0.96"]}, "references": {"Pt_i(0)": "One Pt lies between the sites, with 3 C at 2.00 to 2.22 Å and 5 Si at 2.13 to 2.59 Å. Of the host's other atoms, these have drawn apart: Si–C from 1.88 to 3.03 Å."}, "primitive_cell_Å": ["3.0779 0.0000 0.0000", "-1.5390 2.6655 0.0000", "0.0000 0.0000 10.0772"], "supercell_matrix": [[0, 4, 0], [2, -1, -1], [-5, -2, 0]], "nearest_image_Å": 12.3}, "run_times": ["r²SCAN relaxation in VASP, with core levels and a triplet's single point, 2 runs (161 atoms): 432 to 492 s each on 16 vCPUs (AMD EPYC).", "r²SCAN relaxation of the perfect cell in VASP, with core levels and Bader charges (160 atoms): 369 s on 16 vCPUs (AMD EPYC).", "r²SCAN single point in VASP, and its Bader charges in critic2, 3 runs (160 to 161 atoms): 143 to 228 s each on 16 vCPUs (AMD EPYC).", "r²SCAN single points without a core hole and with each, in VASP, from a semilocal warm-up, 4 runs (160 to 161 atoms): 283 to 901 s each on 16 vCPUs (AMD EPYC, Intel Xeon).", "HSE06 single point without a core hole, in VASP, from a semilocal warm-up, 3 runs (160 to 161 atoms): 625 to 717 s each on 16 vCPUs (AMD EPYC).", "HSE06 single point with a core hole, in VASP, from a semilocal warm-up, 8 runs (160 to 161 atoms): 397 to 782 s each on 16 vCPUs (AMD EPYC, Intel Xeon).", "PBEsol single points without a core hole and with each, in VASP, from a semilocal warm-up, 4 runs (160 to 161 atoms): 141 to 379 s each on 16 vCPUs (AMD EPYC).", "PBEsol single point without a core hole, in VASP, from a semilocal warm-up (160 atoms): 72 s on 16 vCPUs (AMD EPYC)."]}